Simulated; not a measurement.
{"what": "The passage of one Li atom through graphene with no defect, at 4% biaxial tension.", "series": ["Metals through graphene with no defect, at 4% biaxial tension (the metal changes)", "Li through graphene with no defect, under biaxial tension (the strain changes)"], "method": "Plane-wave PAW DFT in our DFT code, with a smooth cutoff about 390 eV, Gaussian smearing of 0.05 eV, a dipole correction and a search for lower electronic states at each minimum and top. Structures, and every value that names no other method, are from r²SCAN+rVV10 on a shifted 2×2 k-mesh, at its own lattice constant. The values of HSE06+rVV10, rev-vdW-DF2, RPBE are single points at those structures, and not their own minima or saddles. HSE06's rVV10 has our DFT code's own fitted damping. RPBE has no dispersion. Each value under energies includes the change that r²SCAN+rVV10 gave on a shifted 4×4 k-mesh. The periodic cell is neutral, with one guest, and the sheet free-standing, with no substrate, metal film or field. Energies are static, with no zero-point or thermal terms, and with collinear spin and no spin–orbit coupling.", "search": "The learned potential PET-MAD-S 1.6 proposed the structures: it dropped the atom on up to ten spots of each face (or of one, where they're alike) and put it at 16 random places in the sheet, all within 2.3 Å of the cell's middle, and relaxed 4 ways through, of which 1 had its minima relaxed in DFT. The minima and tops given here were then relaxed in r²SCAN+rVV10, with every atom free and the cell fixed, the tops by a climbing elastic band. The atom was also dropped on any of the usual sites that those lacked in r²SCAN+rVV10 itself. The path is the lowest over all those hops, which may be joined through copies by symmetry. Hops that looked far lower than the highest weren't climbed. No path was tried on which the atom stays behind in place of one of the sheet's, so a lower route may exist.", "lab_check": "The barriers are unchecked, as we found no measured one for a metal's passage through a known opening. Against related measurements, mostly on supported sheets or bulk crystals, r²SCAN+rVV10 missed two of our marks. Taking a top under the free atom's energy plus 0.3 eV as passable, it gave 4 of 5 reported outcomes (3 of them inferred with DFT's help), but not the only one that was blocked, Au at bilayer silica. For K on graphene it gave a binding 46% (0.46 eV) stronger, and a height just over 7% lower, than those on graphite, against marks of 25% and 7%. It met our marks on 6 bond lengths in graphene's holes (1.2% off on average; 4 are EXAFS fits of N-doped carbon powders) and on adatoms' sites and magnetism (5 of 6 right, but not Co's site).", "known_errors": "The search can miss a lower path or minimum. A second one, with other random starts and twice the effort, moved 5 of 58 random cases' barriers by over 0.1 eV: one down by 0.4 eV (53%), and four up by 8 to 14%. Another learned potential led DFT to a barrier over 0.1 eV lower in 2 of 27 (by 4 to 5%), and to such a deeper minimum in 1 of 28 (by 7% of its binding). Cells about twice as large moved 10 barriers by 0.05 eV on average (1.5% of their mean, but 45% of the smallest), and their binding energies by up to 7%, though the cases that depend most on the k-mesh weren't among them. In 4 cases VASP, on the same structures, differed by up to 0.02 eV in the barrier (at most 8%) and up to 0.13 eV in the binding energy (29% of that one).", "definitions": "A minimum counts if the guest has pulled none of the sheet's atoms from its place, or else only where no other was found. A landing is the lowest such one that an atom dropped from that side relaxed into, which can lie within the sheet, or at which the proposed paths stopped at over 0.5 Å from the middle on that side, if the way from there has the same top. A barrier is the path's top over that landing, so it leaves out the energy to get away again afterwards. The binding energy is the free atom's and the empty sheet's, less that of the deepest minimum that counts, which needn't lie on the path. A height is over the sheet's middle plane, as that lies about the atom. The solid metal is bcc Li.", "empty_sheet": {"cell": "C72", "unstrained_lattice_constant_A": 2.455, "faces_are_alike": true, "widest_straight_channel_radius_to_the_nuclei_A": 1.47, "buckling_A": 0.0, "cell_moment_muB": {"r²SCAN+rVV10": 0.0, "HSE06+rVV10": 0.0, "rev-vdW-DF2": 0.0, "RPBE": 0.0}, "work_function_of_the_upper_face_eV": 4.6}, "free_atom_moment_muB": {"r²SCAN+rVV10": 1.0, "HSE06+rVV10": 1.0, "rev-vdW-DF2": 1.0, "RPBE": 1.0}, "energies": {"barrier_from_above_eV": {"r²SCAN+rVV10": 5.84, "HSE06+rVV10": 5.82, "rev-vdW-DF2": 5.8, "RPBE": 5.93}, "binding_energy_eV": {"r²SCAN+rVV10": 1.76, "HSE06+rVV10": 1.69, "rev-vdW-DF2": 1.67, "RPBE": 1.4}, "top_over_the_free_atom_eV": {"r²SCAN+rVV10": 4.08, "HSE06+rVV10": 4.13, "rev-vdW-DF2": 4.13, "RPBE": 4.53}, "deepest_minimum_over_the_solid_metal_eV": {"r²SCAN+rVV10": -0.14}, "top_over_the_solid_metal_eV": {"r²SCAN+rVV10": 5.7}}, "agreement": {"barrier_from_above": "The 4 functionals span 0.13 eV (2% of r²SCAN+rVV10's value), and agree on the sign.", "binding_energy": "The 4 functionals span 0.36 eV (20% of r²SCAN+rVV10's value), and agree on the sign.", "top_over_the_free_atom": "The 4 functionals span 0.45 eV (11% of r²SCAN+rVV10's value), and agree on the sign."}, "rates": {"about": "log₁₀ of the passages a second of an atom at the upper landing, by Arrhenius's law with an assumed, and not calculated, attempt frequency of 10¹³ per second. It leaves out getting away on the far side, and the atom's leaving by easier ways.", "at_100_C": {"r²SCAN+rVV10": -65.9, "HSE06+rVV10": -65.6, "rev-vdW-DF2": -65.3, "RPBE": -67.1, "spread_in_decades": 1.8}, "at_400_C": {"r²SCAN+rVV10": -30.7, "HSE06+rVV10": -30.6, "rev-vdW-DF2": -30.4, "RPBE": -31.4, "spread_in_decades": 1.0}}, "landing_from_above": {"height_A": 1.71, "nearest_neighbours_A": {"C": [2.27, 2.27, 2.27, 2.27, 2.27, 2.27]}, "guest_hirshfeld_moment_muB": 0.0, "guest_bader_charge_e": 0.92, "largest_move_of_a_sheet_atom_A": 0.02, "cell_moment_muB": {"r²SCAN+rVV10": 0.0, "HSE06+rVV10": 0.79, "rev-vdW-DF2": 0.0, "RPBE": 0.0}, "about_the_moments": "On so coarse a k-mesh a hybrid can give a sheet with little or no gap a false moment.", "work_function_of_the_upper_face_eV": 3.36}, "top_of_the_path": {"height_A": 0.0, "nearest_neighbours_A": {"C": [1.61, 1.61, 1.61, 1.61, 1.61, 1.61]}, "guest_hirshfeld_moment_muB": 0.0, "guest_bader_charge_e": 0.8, "largest_move_of_a_sheet_atom_A": 0.13, "cell_moment_muB": {"r²SCAN+rVV10": 0.0, "HSE06+rVV10": 0.82, "rev-vdW-DF2": 0.0, "RPBE": 0.0}, "about_the_moments": "On so coarse a k-mesh a hybrid can give a sheet with little or no gap a false moment.", "work_function_of_the_upper_face_eV": 3.96, "energy_of_bending_the_sheet_alone_eV": 1.7}, "path": {"about": "From above to below, in r²SCAN+rVV10, without the finer mesh. Energies count from the landing from above, and the images' include the smearing's entropy.", "steps": [{"minimum_eV": 0.0, "height_A": 1.71, "nearest_neighbours_A": {"C": [2.27, 2.27, 2.27, 2.27, 2.27, 2.27]}}, {"hop": "climbed", "top_eV": 5.83, "images_height_A": [1.71, 0.96, 0.0, -0.68, -1.27, -1.71], "images_eV": [0.0, 1.71, 5.83, 3.28, 0.52, 0.0], "images_cell_moment_muB": [0, 0, 0, 0, 0, 0]}, {"minimum_eV": 0.0, "height_A": -1.71, "nearest_neighbours_A": {"C": [2.27, 2.27, 2.27, 2.27, 2.27, 2.27]}}]}, "structures": {"about": "Cartesian positions in Å, from r²SCAN+rVV10, of the guest and of 24 of the sheet's atoms about its way.", "cell": [[15.318, 0.0, 0.0], [-7.659, 13.265, 0.0], [0.0, 0.0, 14.0]], "empty": ["C 0.00 1.47 0.00", "C 1.28 0.74 0.00", "C -1.28 3.68 0.00", "C 0.00 2.95 0.00", "C 2.55 -2.95 0.00", "C 1.28 -0.74 0.00", "C 2.55 -1.47 0.00", "C 2.55 1.47 0.00", "C 3.83 0.74 0.00", "C 1.28 3.68 0.00", "C 2.55 2.95 0.00", "C 3.83 -0.74 0.00", "C -3.83 0.74 0.00", "C -2.55 -2.95 0.00", "C -1.28 -3.68 0.00", "C -3.83 -0.74 0.00", "C -2.55 -1.47 0.00", "C -2.55 1.47 0.00", "C -1.28 0.74 0.00", "C -2.55 2.95 0.00", "C 0.00 -2.95 0.00", "C 1.28 -3.68 0.00", "C -1.28 -0.74 0.00", "C 0.00 -1.47 0.00"], "landing_from_above": ["Li 0.00 0.00 1.70", "C 0.00 1.48 -0.01", "C 1.29 0.74 -0.01", "C -1.28 3.69 0.00", "C 0.00 2.96 0.00", "C 2.56 -2.95 0.00", "C 1.29 -0.74 -0.01", "C 2.56 -1.48 0.00", "C 2.56 1.48 0.00", "C 3.84 0.74 0.00", "C 1.28 3.69 0.00", "C 2.56 2.95 0.00", "C 3.83 -0.74 0.00", "C -3.83 0.74 0.00", "C -2.56 -2.95 0.00", "C -1.28 -3.69 0.00", "C -3.84 -0.74 0.00", "C -2.56 -1.48 0.00", "C -2.56 1.48 0.00", "C -1.29 0.74 -0.01", "C -2.56 2.95 0.00", "C 0.00 -2.96 0.00", "C 1.28 -3.69 0.00", "C -1.29 -0.74 -0.01", "C 0.00 -1.48 -0.01"], "top_of_the_path": ["Li 0.00 0.00 0.00", "C 0.00 1.61 0.00", "C 1.39 0.80 0.00", "C -1.30 3.72 0.00", "C 0.00 3.02 0.00", "C 2.58 -2.98 0.00", "C 1.39 -0.80 0.00", "C 2.62 -1.51 0.00", "C 2.62 1.51 0.00", "C 3.87 0.74 0.00", "C 1.30 3.72 0.00", "C 2.58 2.98 0.00", "C 3.87 -0.74 0.00", "C -3.87 0.74 0.00", "C -2.58 -2.98 0.00", "C -1.30 -3.72 0.00", "C -3.87 -0.74 0.00", "C -2.62 -1.51 0.00", "C -2.62 1.51 0.00", "C -1.39 0.80 0.00", "C -2.58 2.98 0.00", "C 0.00 -3.02 0.00", "C 1.30 -3.72 0.00", "C -1.39 -0.80 0.00", "C 0.00 -1.61 0.00"]}, "run_times": ["relaxation with r²SCAN+rVV10 in our DFT code (2 atoms): 4 s on 8 vCPUs (AMD EPYC).", "starting structures, relaxed by the learned potential PET-MAD-S 1.6 (72 atoms): 54 s on 4 vCPUs (AMD EPYC).", "r²SCAN+rVV10 relaxations in our DFT code, with searches for lower electronic states, 6 runs (72 to 73 atoms): 68 to 411 s each on 16 vCPUs (AMD EPYC, Intel Xeon, Intel Xeon Platinum 8488C).", "a search for resting places and paths, by the learned potential PET-MAD-S 1.6 (73 atoms): 224 s on 8 vCPUs (Intel Xeon).", "r²SCAN+rVV10 climbing elastic band in our DFT code, with a search for lower electronic states at its top (73 atoms): 515 s on 16 vCPUs (Intel Xeon).", "single points in our DFT code, with searches for lower electronic states, by r²SCAN+rVV10, rev-vdW-DF2, RPBE, 4 runs (1 to 73 atoms): 26 to 943 s each on 16 vCPUs (AMD EPYC, Intel Xeon).", "HSE06+rVV10 single point in our DFT code, started from r²SCAN+rVV10's, with searches for lower electronic states, 2 runs (73 atoms): 30 to 60 s each on one H100.", "single points in our DFT code, with searches for lower electronic states, by r²SCAN+rVV10 (72 atoms): 97 s on 16 vCPUs (AMD EPYC).", "HSE06+rVV10 single point in our DFT code, started from r²SCAN+rVV10's, with searches for lower electronic states, 2 runs (1 to 72 atoms): 13 to 19 s each on one H200.", "r²SCAN+rVV10 relaxation of the solid metal in our DFT code (1 atoms): 7 s on 8 vCPUs (AMD EPYC)."]}